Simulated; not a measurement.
{"formula": "Bi12SiO20", "space_group": "I23", "property": "relaxed structure and ground state", "method": {"name": "r²SCAN", "program": "ABINIT 10.8.3", "in_general": "The crystal is relaxed with density functional theory in ABINIT, a plane-wave PAW code, using r²SCAN, a meta-GGA functional, with spin. DFT starts from a learned potential's guess (PET-MAD or PET-OMat) where that lies near the starting structure, and from the starting structure too where the guess goes far. A few collinear magnetic orders are tried wherever a moment survives, and the relaxation keeps the starting symmetry unless such an order lowers it. All this is at 0 K, for perfectly ordered crystals, without zero-point energy, spin–orbit coupling, a Hubbard U or long-range dispersion forces. ABINIT's PAW files are the JTH set, which was made with PBE.", "caveats": ["Spin–orbit coupling, which is left out, may narrow this gap. In our tests on 266 insulators with bismuth, pooled over methods from PBE and r²SCAN to hybrids and G₀W₀, it took 0.45 eV off the gap in the median, and up to 1.7.", "With this program's PAW files, the formation energies of some oxides, nitrides and fluorides lay 0.04 to 0.07 eV per atom from another program's in tests."]}, "structure": {"cell": {"a": 10.147}, "sites": [["Bi", "24f", 0.016, 0.1758, 0.3177], ["Si", "2a", 0, 0, 0], ["O", "8c", 0.1972, 0.1972, 0.1972], ["O", "8c", 0.4063, 0.4063, 0.4063], ["O", "24f", 0.0136, 0.3666, 0.7504]], "relaxed_in": "r²SCAN", "starting_structure": "a measured one from the Crystallography Open Database", "before_relaxation": {"space_group": "I23", "cell": {"a": 10.104}, "sites": [["Bi", "24f", 0.0159, 0.1757, 0.3173], ["Si", "2a", 0, 0, 0], ["O", "8c", 0.1965, 0.1965, 0.1965], ["O", "8c", 0.406, 0.406, 0.406], ["O", "24f", 0.0147, 0.3655, 0.7528]]}}, "values": {"volume_Å3_per_atom": 15.83, "density_g_per_cm3": 9.08, "formation_energy_eV_per_atom": -1.463, "band_gap_eV": 2.91, "least_direct_gap_eV": 3.21, "magnetic_order": "none"}, "measured": ["Measured at an unlisted temperature: a = 10.104 Å (Appl. Phys. A 74, S1016, 2002; COD 1533225). The relaxed volume is 1.3% larger. In the measured cell, the relaxed fractional coordinates put every atom within 0.03 Å of its measured place."], "notes_on_the_results": {"notes": ["Relaxed Bi₁₂SiO₂₀: space group I23, 33 atoms in the primitive cell, 15.83 Å³ per atom, 9.08 g/cm³", "Neighbours: Bi has 5 O (3 at 2.08 to 2.22 and 2 at 2.61 to 2.66 Å) [1 more O at 3.09 Å]. Si has 4 O at 1.65 Å [SiO₄ tetrahedron]. O1 has 3 Bi at 2.22 Å. O2 has 1 Si at 1.65 Å and 3 Bi at 2.66 Å. O3 has 3 Bi (1 at 2.08, 1 at 2.22 and 1 at 2.61 Å, the nearest two 120° apart). The shortest Bi–Bi distance is 3.58 Å and Bi–Si 3.69 Å.", "Formation energy: −1.463 eV per atom, from rhombohedral Bi (space group R-3m), Si (space group Fd-3m) and O₂ molecules.", "Magnetism: no moments survive from a start with parallel spins.", "Band gap (r²SCAN): 2.91 eV, indirect, from Γ to H. The least direct gap is 3.21 eV, at a point near k = (0.6, 0, 0). Spin–orbit coupling, which is left out, may narrow this gap. In our tests on 266 insulators with bismuth, pooled over methods from PBE and r²SCAN to hybrids and G₀W₀, it took 0.45 eV off the gap in the median, and up to 1.7. Here k is in the reciprocal axes of the conventional cell."]}, "run_times": {"this_calculation": ["The learned potential PET-MAD, first guess at the structure, which DFT may not use (33 atoms): 16 s on 4 vCPUs (AMD EPYC).", "ABINIT, r²SCAN single point (33 atoms, 3×3×3 k-mesh, spin-polarised, light settings): 13 min on 16 vCPUs (AMD EPYC).", "The learned potential PET-OMat, finite-difference Hessian to precondition DFT's relaxation, 2 runs (33 atoms): 8 to 10 s each on 4 vCPUs (AMD EPYC).", "ABINIT, r²SCAN relaxation, 2 runs (33 atoms): 30 min (3×3×3 k-mesh, 4 steps) and 37 min (4×4×4 k-mesh, 3 steps) on 16 vCPUs (AMD EPYC).", "ABINIT, r²SCAN single point with band energies (33 atoms, 3×3×3 k-mesh, bands at 71 k-points): 2.8 h on 16 vCPUs (AMD EPYC).", "Together these used 67 vCPU-hours."]}}